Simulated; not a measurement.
{"formula": "Au2MnAl", "space_group": "P4/mmm", "property": "plasma frequency and Fermi velocity", "method": {"name": "r²SCAN", "program": "The DFT code and BoltzTraP2 26.3.1", "known_error": "In our tests on 28 metals, its plasma frequencies missed the measured ones by 13% in the median and were mostly too high, most of all in the magnets Fe and FeSn, at 1.7 and 2.6 times the measured."}, "notes": ["BoltzTraP2 interpolated the bands from 399 irreducible k-points. The sums over the Fermi surface are at 300 K, without spin–orbit coupling. The plasma frequency is Drude's, unscreened. All electrons are taken to have one mean free path λ, which isn't calculated. Correlations that make electrons heavier are left out.", "These are the figures of the magnetic order that is given, and can change much with that order.", "The remaining notes are on the crystal's structure and ground state.", "r²SCAN can give a metal moments that are too large, or that the real one lacks, and can choose the wrong order."], "structure": {"cell": {"a": 4.33, "c": 3.438}, "sites": [["Au", "2e", 0, 0.5, 0.5], ["Mn", "1a", 0, 0, 0], ["Al", "1c", 0.5, 0.5, 0]], "relaxed_in": "r²SCAN", "starting_structure": "a calculated one from the Open Quantum Materials Database"}, "values": {"plasma_frequency_eV": 5.91, "rms_fermi_velocity_1e5_m_per_s": 8.88, "resistivity_times_mean_free_path_1e-16_ohm_m2": 13.0, "lowest_plasma_frequency_eV": 5.87, "highest_plasma_frequency_eV": 5.98, "resistivity_times_mean_free_path_along_best_axis_1e-16_ohm_m2": 13.0, "resistivity_times_mean_free_path_along_worst_axis_1e-16_ohm_m2": 13.1}, "ground_state": {"method": "r²SCAN", "program": "dft", "energy_above_hull_meV_per_atom": 14, "magnetic_order": "antiferromagnetic"}, "notes_on_the_results": {"notes": ["The plasma frequency is 5.87 eV in the ab plane and 5.98 along c, with a root mean square of 5.91. On their own k-mesh, these sums have 0.27 states per eV and atom at the Fermi level.", "The resistivity times λ is 13.0 × 10⁻¹⁶ Ω m² in the ab plane and 13.1 along c, with a harmonic mean of 13.0."]}, "run_times": {"this_property": ["r²SCAN single point with band energies, 5 runs (8 atoms, 640 k-points, spin-polarised): from 13 s (bands at 74 k-points) to 19 s (bands at 320 k-points) on 16 vCPUs (AMD EPYC), summing to 84 s.", "BoltzTraP2, band interpolation and Boltzmann transport, 3 runs (8 atoms, 10 bands): from 20 s (165 irreducible k-points) to 23 s (399 irreducible k-points) on 4 vCPUs (AMD EPYC), summing to 66 s.", "Together these used 27 vCPU-minutes."]}}